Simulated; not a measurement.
{"formula": "BiMoO4F", "space_group": "C2/m", "property": "orbital make-up of the electronic states", "method": {"name": "r²SCAN, with Löwdin's projections of the states", "program": "our DFT code", "known_error": "In our tests on 61 crystals, our DFT code and VASP agreed within 0.05 eV on a centre and 1 point on a share nine times in ten, but another choice of orbitals often changes a share by 10 to 60% of itself, and typically moves a centre by 0.1 eV, or by 0.3 for an early metal's d and 0.7 for a metal's p."}, "notes": ["Our DFT code projects the states on free atoms' orbitals, made orthogonal by Löwdin's method, and our own script averages over energy, so counts and shares are approximate.", "A shell's centre is the mean energy of the middle 80% of its filled states, over all its element's atoms, and its marks are the means around their 10% and 90% points. Its count includes its share of the bonds, so a formally empty shell has one too.", "What a shell has below the lowest energy that is counted, as in the 2s bands of N, O and F, is left out, so its count can be short.", "Energies are from the valence-band top, and states are counted down to −12 eV, or −17 for Bi 6s. A shell may have gaps between its marks, so its centre is a mean and needn't be a level. Weight in a distant band can pull a mark far out, and the centre too.", "The shares of the highest filled and the lowest empty state are means over any states that are degenerate with them. Those within 0.3 eV can differ, since a flatter band nearby can outweigh that state.", "The rest of the states lies in shells that aren't named, such as most elements' outer s, or in no orbital, as between the atoms. Most metals' empty p shells aren't projected on, so their neighbours' counts and shares take in part of that weight.", "These states are calculated without spin–orbit coupling, which would split Bi 6p.", "The remaining notes are on the crystal's structure and ground state.", "With spin–orbit coupling a gap in r²SCAN is usually too narrow, so it needn't be nearer the real one than the gap without."], "values": {"filled_shells": {"Bi 6s": {"electrons_per_atom": 1.8, "centre_eV": -7.33, "lower_mark_eV": -9.3, "upper_mark_eV": -0.5}, "Bi 6p": {"electrons_per_atom": 1.1, "centre_eV": -4.03, "lower_mark_eV": -4.9, "upper_mark_eV": -1.6}, "Mo 4d": {"electrons_per_atom": 3.4, "centre_eV": -3.85, "lower_mark_eV": -4.8, "upper_mark_eV": -2.6}, "O 2p": {"electrons_per_atom": 4.8, "centre_eV": -2.22, "lower_mark_eV": -4.6, "upper_mark_eV": -0.7}, "F 2p": {"electrons_per_atom": 5.6, "centre_eV": -2.69, "lower_mark_eV": -4.5, "upper_mark_eV": -1.5}}, "shares_within_0.3_eV_of_the_valence_band_top_percent": {"O 2p": 61, "Bi 6s": 18, "F 2p": 13, "Mo 4d": 2, "Bi 6p": 2, "the rest": 4}, "shares_within_0.3_eV_of_the_conduction_band_bottom_percent": {"Mo 4d": 52, "O 2p": 27, "Bi 6p": 13, "F 2p": 1, "the rest": 6}, "shares_of_the_highest_filled_state_percent": {"O 2p": 59, "Bi 6s": 21, "F 2p": 14, "Bi 6p": 2, "Mo 4d": 1, "the rest": 4}, "shares_of_the_lowest_empty_state_percent": {"Mo 4d": 51, "O 2p": 23, "Bi 6p": 16, "F 2p": 1, "the rest": 8}}, "structure": {"cell": {"a": 9.781, "b": 7.446, "c": 7.134, "beta": 107.71}, "sites": [["Bi", "4i", 0.2009, 0, 0.1305], ["Mo", "4i", 0.3493, 0, 0.7112], ["O", "4i", 0.2487, 0, 0.4589], ["O", "4i", 0.4684, 0, 0.2613], ["O", "8j", 0.1935, 0.3111, 0.1646], ["F", "4i", 0.011, 0, 0.8264]], "relaxed_in": "r²SCAN", "starting_structure": "a calculated one from the Alexandria database"}, "ground_state": {"method": "r²SCAN", "program": "our DFT code", "energy_above_hull_meV_per_atom": 14, "magnetic_order": "none"}, "notes_on_the_results": {"notes": ["The remaining notes are on the crystal's structure and ground state.", "The crystal lies 14 meV per atom above another structure of this formula, one built by analogy with a form of YMoO₄F, in space group P2_1/c.", "Without spin–orbit coupling, a wide gap in r²SCAN of an oxide of Bi is typically within about 10% of the measured edge of absorption."]}, "run_times": {"this_property": ["Our DFT code, r²SCAN single point with density of states (14 atoms, 100 k-points, 800-point k-mesh for the density of states): 24 s on 16 vCPUs (AMD EPYC)."]}}